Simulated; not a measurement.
{"material": "amorphous Ca₀.₇Al₀.₃O₀.₈₄N₀.₂₁ on GaN", "family": "amorphous insulators on GaN and silicon carbide", "design": {"channel": "GaN", "host": "Ca", "guest": "Al", "share": 0.3, "nitrogen": 0.2}, "what": "one periodic stack of amorphous Ca₀.₇Al₀.₃O₀.₈₄N₀.₂₁ and GaN(0001), with two interfaces", "formula": "Al18Ca42Ga120H18N134O57", "method": "Quenched from the melt with the learned potential PET-MAD, and partly relaxed in r²SCAN with the channel's inner planes held. The barriers use this stack's line-up, HSE06 edges for the channel, and dielectric-dependent PBE0 edges for the vibrating glass. The channel is two mirrored halves, whose backs are capped with hydrogen and face each other across a gap.", "check_against_measurements": {"summary": "Barriers for holes were compared with 18 photoemission values from three groups, mostly of simple oxides on GaN. A change of insulator within one group's values was 0.63 eV off, against 1.03 eV for predicting no change, but among the metal oxides alone it was hardly better than predicting no change. Barriers for electrons failed the same check (1.6 eV off, no better than no change), and oxynitrides, the interface's own dipole and the other properties are unchecked.", "properties": {"barrier for holes": {"bar": "missed, with an error in a change of 0.63 eV, where 0.5 was allowed and predicting no change gives 1.03", "least_change_taken_as_resolved": "0.65 eV"}}, "failed": {"barrier for electrons": "an error in a change of 1.63 eV, against a bar of 0.50 and 1.60 for predicting no change"}}, "known_limit": "Against 12 measured cases on GaN and SiC, ten of this method's conduction edges were within about 0.8 eV, as often high as low. MgO's was about 3 eV too low, and that of an oxide of Al and Ti 1.5 eV too high. So a change in the barrier for electrons between insulators was no better than predicting none.", "caveats": ["By our own rule, a cell is partly crystallised if its cations' strongest Bragg peak is over half a perfect crystal's. Glassy ones have 0.15 to 0.4 of it, and some lie between.", "The hybrid's gaps of these glasses can miss those of real films by about 2 eV either way. Silica's is 9.9 eV against a measured 8.9 (Afanas'ev and Stesmans, 2000), and MgO's barriers on GaN are 2.3 eV for holes and 0.1 for electrons, against a measured 1.2 and 2.8 (Supardan and colleagues, 2019)."], "quench_ps": 13.8, "partly_crystallised": false, "strongest_bragg_peak_of_the_cations": 0.311, "barriers_ev": {"electrons": 0.333, "holes": 0.356}, "r2scan_gap_at_one_k_point_ev": 0.199, "largest_force_left_ev_angstrom": 0.698, "structure_from_learned_potential": {"lattice_angstrom": [[9.567, 5.524, 0.0], [-9.567, 5.524, 0.0], [0.0, 0.0, 50.212]], "sites_fractional": [["Ga", 0.9931, 0.4941, 0.5582], ["Ga", 0.1678, 0.8382, 0.5511], ["Ga", 0.0027, 0.0076, 0.558], ["Ga", 0.163, 0.3312, 0.5581], ["Ga", 0.3319, 0.6662, 0.5492], ["Ga", 0.3337, 0.1704, 0.5577], ["Ga", 0.4969, 0.501, 0.5614], ["Ga", 0.6758, 0.8327, 0.5595], ["Ga", 0.501, 0.9926, 0.5597], ["Ga", 0.6627, 0.3324, 0.5594], ["Ga", 0.8347, 0.6656, 0.5584], ["Ga", 0.8302, 0.1652, 0.558], ["N", 0.1625, 0.6663, 0.5462], ["N", 0.3377, 0.0021, 0.5459], ["N", 0.1679, 0.1694, 0.5452], ["N", 0.3303, 0.4975, 0.5461], ["N", 0.5041, 0.8299, 0.5455], ["N", 0.4988, 0.3372, 0.5465], ["N", 0.6659, 0.6626, 0.5465], ["N", 0.8347, 0.0008, 0.5456], ["N", 0.6622, 0.1639, 0.5466], ["N", 0.8311, 0.4973, 0.5458], ["N", 0.0006, 0.8383, 0.5459], ["N", 0.998, 0.3323, 0.5454], ["Ga", 0.1637, 0.6649, 0.5049], ["Ga", 0.3366, 0.0029, 0.5061], ["Ga", 0.1667, 0.1668, 0.5064], ["Ga", 0.3338, 0.4964, 0.506], ["Ga", 0.5041, 0.8362, 0.5059], ["Ga", 0.5009, 0.3348, 0.5073], ["Ga", 0.6658, 0.6656, 0.5075], ["Ga", 0.8334, 0.0002, 0.5067], ["Ga", 0.6667, 0.1673, 0.5073], ["Ga", 0.832, 0.4991, 0.5069], ["Ga", 0.9974, 0.8339, 0.506], ["Ga", 0.9994, 0.3325, 0.5067], ["N", 0.0, 0.5, 0.4943], ["N", 0.1667, 0.8333, 0.4943], ["N", 0.0, 0.0, 0.4943], ["N", 0.1667, 0.3333, 0.4943], ["N", 0.3333, 0.6667, 0.4943], ["N", 0.3333, 0.1667, 0.4943], ["N", 0.5, 0.5, 0.4943], ["N", 0.6667, 0.8333, 0.4943], ["N", 0.5, 0.0, 0.4943], ["N", 0.6667, 0.3333, 0.4943], ["N", 0.8333, 0.6667, 0.4943], ["N", 0.8333, 0.1667, 0.4943], ["Ga", 0.0, 0.5, 0.4553], ["Ga", 0.1667, 0.8333, 0.4553], ["Ga", 0.0, 0.0, 0.4553], ["Ga", 0.1667, 0.3333, 0.4553], ["Ga", 0.3333, 0.6667, 0.4553], ["Ga", 0.3333, 0.1667, 0.4553], ["Ga", 0.5, 0.5, 0.4553], ["Ga", 0.6667, 0.8333, 0.4553], ["Ga", 0.5, 0.0, 0.4553], ["Ga", 0.6667, 0.3333, 0.4553], ["Ga", 0.8333, 0.6667, 0.4553], ["Ga", 0.8333, 0.1667, 0.4553], ["N", 0.1667, 0.6667, 0.4426], ["N", 0.3333, 1.0, 0.4426], ["N", 0.1667, 0.1667, 0.4426], ["N", 0.3333, 0.5, 0.4426], ["N", 0.5, 0.8333, 0.4426], ["N", 0.5, 0.3333, 0.4426], ["N", 0.6667, 0.6667, 0.4426], ["N", 0.8333, 1.0, 0.4426], ["N", 0.6667, 0.1667, 0.4426], ["N", 0.8333, 0.5, 0.4426], ["N", 0.0, 0.8333, 0.4426], ["N", 1.0, 0.3333, 0.4426], ["Ga", 0.1667, 0.6667, 0.4036], ["Ga", 0.3333, 1.0, 0.4036], ["Ga", 0.1667, 0.1667, 0.4036], ["Ga", 0.3333, 0.5, 0.4036], ["Ga", 0.5, 0.8333, 0.4036], ["Ga", 0.5, 0.3333, 0.4036], ["Ga", 0.6667, 0.6667, 0.4036], ["Ga", 0.8333, 1.0, 0.4036], ["Ga", 0.6667, 0.1667, 0.4036], ["Ga", 0.8333, 0.5, 0.4036], ["Ga", 0.0, 0.8333, 0.4036], ["Ga", 1.0, 0.3333, 0.4036], ["N", 0.0, 0.5, 0.3909], ["N", 0.1667, 0.8333, 0.3909], ["N", 0.0, 0.0, 0.3909], ["N", 0.1667, 0.3333, 0.3909], ["N", 0.3333, 0.6667, 0.3909], ["N", 0.3333, 0.1667, 0.3909], ["N", 0.5, 0.5, 0.3909], ["N", 0.6667, 0.8333, 0.3909], ["N", 0.5, 0.0, 0.3909], ["N", 0.6667, 0.3333, 0.3909], ["N", 0.8333, 0.6667, 0.3909], ["N", 0.8333, 0.1667, 0.3909], ["Ga", 0.0, 0.5, 0.3519], ["Ga", 0.1667, 0.8333, 0.3519], ["Ga", 0.0, 0.0, 0.3519], ["Ga", 0.1667, 0.3333, 0.3519], ["Ga", 0.3333, 0.6667, 0.3519], ["Ga", 0.3333, 0.1667, 0.3519], ["Ga", 0.5, 0.5, 0.3519], ["Ga", 0.6667, 0.8333, 0.3519], ["Ga", 0.5, 0.0, 0.3519], ["Ga", 0.6667, 0.3333, 0.3519], ["Ga", 0.8333, 0.6667, 0.3519], ["Ga", 0.8333, 0.1667, 0.3519], ["N", 0.1667, 0.6667, 0.3391], ["N", 0.3333, 1.0, 0.3391], ["N", 0.1667, 0.1667, 0.3391], ["N", 0.3333, 0.5, 0.3391], ["N", 0.5, 0.8333, 0.3391], ["N", 0.5, 0.3333, 0.3391], ["N", 0.6667, 0.6667, 0.3391], ["N", 0.8333, 1.0, 0.3391], ["N", 0.6667, 0.1667, 0.3391], ["N", 0.8333, 0.5, 0.3391], ["N", 0.0, 0.8333, 0.3391], ["N", 1.0, 0.3333, 0.3391], ["H", 0.3333, 1.0, 0.3188], ["H", 0.1667, 0.1667, 0.3188], ["H", 0.3333, 0.5, 0.3188], ["H", 0.5, 0.8333, 0.3188], ["H", 0.6667, 0.6667, 0.3188], ["H", 0.6667, 0.1667, 0.3188], ["H", 0.8333, 0.5, 0.3188], ["H", 0.0, 0.8333, 0.3188], ["H", 1.0, 0.3333, 0.3188], ["Ga", 0.0008, 0.502, 0.998], ["Ga", 0.1667, 0.8327, 0.0011], ["Ga", 0.0065, 0.0022, 0.0038], ["Ga", 0.1692, 0.3385, 0.0054], ["Ga", 0.3321, 0.6659, 0.0015], ["Ga", 0.3363, 0.168, 0.0087], ["Ga", 0.4976, 0.4994, 0.9975], ["Ga", 0.6656, 0.832, 0.001], ["Ga", 0.5019, 0.9978, 0.9976], ["Ga", 0.6675, 0.3379, 0.9985], ["Ga", 0.837, 0.672, 0.9968], ["Ga", 0.8405, 0.1748, 0.0012], ["N", 0.1663, 0.6672, 0.0129], ["N", 0.3366, 0.9994, 0.0116], ["N", 0.1705, 0.1689, 0.0154], ["N", 0.3408, 0.5058, 0.0135], ["N", 0.5003, 0.8349, 0.0127], ["N", 0.5024, 0.337, 0.0125], ["N", 0.6679, 0.6648, 0.0108], ["N", 0.8352, 0.0021, 0.0118], ["N", 0.6662, 0.1679, 0.0104], ["N", 0.8339, 0.5041, 0.0105], ["N", 0.0005, 0.8312, 0.0132], ["N", 0.9999, 0.3392, 0.0146], ["Ga", 0.1659, 0.6654, 0.052], ["Ga", 0.3339, 0.9973, 0.0527], ["Ga", 0.1657, 0.1668, 0.0543], ["Ga", 0.336, 0.5021, 0.0525], ["Ga", 0.5, 0.8336, 0.052], ["Ga", 0.5032, 0.337, 0.0527], ["Ga", 0.6675, 0.666, 0.051], ["Ga", 0.8328, 0.0003, 0.0521], ["Ga", 0.6663, 0.1669, 0.0511], ["Ga", 0.8344, 0.5014, 0.0508], ["Ga", 0.9991, 0.8312, 0.0523], ["Ga", 0.999, 0.3347, 0.0529], ["N", 0.0, 0.5, 0.0645], ["N", 0.1667, 0.8333, 0.0645], ["N", 0.0, 0.0, 0.0645], ["N", 0.1667, 0.3333, 0.0645], ["N", 0.3333, 0.6667, 0.0645], ["N", 0.3333, 0.1667, 0.0645], ["N", 0.5, 0.5, 0.0645], ["N", 0.6667, 0.8333, 0.0645], ["N", 0.5, 0.0, 0.0645], ["N", 0.6667, 0.3333, 0.0645], ["N", 0.8333, 0.6667, 0.0645], ["N", 0.8333, 0.1667, 0.0645], ["Ga", 0.0, 0.5, 0.1034], ["Ga", 0.1667, 0.8333, 0.1034], ["Ga", 0.0, 0.0, 0.1034], ["Ga", 0.1667, 0.3333, 0.1034], ["Ga", 0.3333, 0.6667, 0.1034], ["Ga", 0.3333, 0.1667, 0.1034], ["Ga", 0.5, 0.5, 0.1034], ["Ga", 0.6667, 0.8333, 0.1034], ["Ga", 0.5, 0.0, 0.1034], ["Ga", 0.6667, 0.3333, 0.1034], ["Ga", 0.8333, 0.6667, 0.1034], ["Ga", 0.8333, 0.1667, 0.1034], ["N", 0.1667, 0.6667, 0.1162], ["N", 0.3333, 1.0, 0.1162], ["N", 0.1667, 0.1667, 0.1162], ["N", 0.3333, 0.5, 0.1162], ["N", 0.5, 0.8333, 0.1162], ["N", 0.5, 0.3333, 0.1162], ["N", 0.6667, 0.6667, 0.1162], ["N", 0.8333, 1.0, 0.1162], ["N", 0.6667, 0.1667, 0.1162], ["N", 0.8333, 0.5, 0.1162], ["N", 0.0, 0.8333, 0.1162], ["N", 1.0, 0.3333, 0.1162], ["Ga", 0.1667, 0.6667, 0.1552], ["Ga", 0.3333, 1.0, 0.1552], ["Ga", 0.1667, 0.1667, 0.1552], ["Ga", 0.3333, 0.5, 0.1552], ["Ga", 0.5, 0.8333, 0.1552], ["Ga", 0.5, 0.3333, 0.1552], ["Ga", 0.6667, 0.6667, 0.1552], ["Ga", 0.8333, 1.0, 0.1552], ["Ga", 0.6667, 0.1667, 0.1552], ["Ga", 0.8333, 0.5, 0.1552], ["Ga", 0.0, 0.8333, 0.1552], ["Ga", 1.0, 0.3333, 0.1552], ["N", 0.0, 0.5, 0.1679], ["N", 0.1667, 0.8333, 0.1679], ["N", 0.0, 0.0, 0.1679], ["N", 0.1667, 0.3333, 0.1679], ["N", 0.3333, 0.6667, 0.1679], ["N", 0.3333, 0.1667, 0.1679], ["N", 0.5, 0.5, 0.1679], ["N", 0.6667, 0.8333, 0.1679], ["N", 0.5, 0.0, 0.1679], ["N", 0.6667, 0.3333, 0.1679], ["N", 0.8333, 0.6667, 0.1679], ["N", 0.8333, 0.1667, 0.1679], ["Ga", 0.0, 0.5, 0.2069], ["Ga", 0.1667, 0.8333, 0.2069], ["Ga", 0.0, 0.0, 0.2069], ["Ga", 0.1667, 0.3333, 0.2069], ["Ga", 0.3333, 0.6667, 0.2069], ["Ga", 0.3333, 0.1667, 0.2069], ["Ga", 0.5, 0.5, 0.2069], ["Ga", 0.6667, 0.8333, 0.2069], ["Ga", 0.5, 0.0, 0.2069], ["Ga", 0.6667, 0.3333, 0.2069], ["Ga", 0.8333, 0.6667, 0.2069], ["Ga", 0.8333, 0.1667, 0.2069], ["N", 0.1667, 0.6667, 0.2196], ["N", 0.3333, 1.0, 0.2196], ["N", 0.1667, 0.1667, 0.2196], ["N", 0.3333, 0.5, 0.2196], ["N", 0.5, 0.8333, 0.2196], ["N", 0.5, 0.3333, 0.2196], ["N", 0.6667, 0.6667, 0.2196], ["N", 0.8333, 1.0, 0.2196], ["N", 0.6667, 0.1667, 0.2196], ["N", 0.8333, 0.5, 0.2196], ["N", 0.0, 0.8333, 0.2196], ["N", 1.0, 0.3333, 0.2196], ["H", 0.3333, 1.0, 0.24], ["H", 0.1667, 0.1667, 0.24], ["H", 0.3333, 0.5, 0.24], ["H", 0.5, 0.8333, 0.24], ["H", 0.6667, 0.6667, 0.24], ["H", 0.6667, 0.1667, 0.24], ["H", 0.8333, 0.5, 0.24], ["H", 0.0, 0.8333, 0.24], ["H", 1.0, 0.3333, 0.24], ["Al", 0.94, 0.9374, 0.8943], ["O", 0.4875, 0.9531, 0.5953], ["Ca", 0.3949, 0.1686, 0.8289], ["Ca", 0.1217, 0.8648, 0.8381], ["Al", 0.9085, 0.8672, 0.7143], ["O", 0.3297, 0.6852, 0.9635], ["O", 0.8658, 0.041, 0.9051], ["O", 0.6507, 0.33, 0.5962], ["N", 0.2464, 0.2757, 0.8179], ["O", 0.7557, 0.7106, 0.6982], ["O", 0.0107, 0.3162, 0.6352], ["Ca", 0.3451, 0.905, 0.7853], ["O", 0.0206, 0.0168, 0.8607], ["Al", 0.943, 0.4708, 0.7072], ["N", 0.2476, 0.4224, 0.8687], ["O", 0.2381, 0.6133, 0.6244], ["O", 0.9597, 0.5378, 0.74], ["Ca", 0.6941, 0.2617, 0.7729], ["Ca", 0.6611, 0.6742, 0.9321], ["Ca", 0.9476, 0.2596, 0.8888], ["O", 0.3108, 0.0391, 0.8668], ["Ca", 0.8465, 0.5361, 0.8077], ["O", 0.1183, 0.5855, 0.6959], ["N", 0.0764, 0.9522, 0.9167], ["Ca", 0.2002, 0.1988, 0.9441], ["N", 0.2396, 0.6499, 0.7932], ["Al", 0.8687, 0.9016, 0.837], ["O", 0.8715, 0.1994, 0.9635], ["O", 0.2221, 0.4509, 0.7368], ["Ca", 0.6692, 0.6298, 0.8573], ["N", 0.9496, 0.0258, 0.8081], ["O", 0.4774, 0.514, 0.5981], ["O", 0.1489, 0.9086, 0.6253], ["O", 0.3385, 0.8981, 0.6877], ["O", 0.6507, 0.831, 0.9634], ["O", 0.4679, 0.7416, 0.7078], ["N", 0.2629, 0.4336, 0.678], ["Ca", 0.4608, 0.7134, 0.6081], ["O", 0.1913, 0.6992, 0.9159], ["Al", 0.0668, 0.1609, 0.8331], ["Ca", 0.6592, 0.9062, 0.8857], ["N", 0.8725, 0.7364, 0.8289], ["Ca", 0.6391, 0.9529, 0.7582], ["Ca", 0.135, 0.0972, 0.7824], ["Ca", 0.2086, 0.9787, 0.6684], ["O", 0.7906, 0.4688, 0.6948], ["N", 0.9517, 0.3087, 0.7041], ["O", 0.3988, 0.2264, 0.9236], ["O", 0.6399, 0.166, 0.645], ["Ca", 0.654, 0.2226, 0.6857], ["O", 0.5745, 0.0407, 0.7925], ["Ca", 0.8515, 0.4993, 0.9279], ["Ca", 0.666, 0.5202, 0.6162], ["Al", 0.8358, 0.1373, 0.7199], ["O", 0.54, 0.7912, 0.6482], ["O", 0.9704, 0.2395, 0.8439], ["N", 0.6949, 0.8823, 0.8417], ["O", 0.5012, 0.974, 0.9595], ["Ca", 0.0384, 0.6824, 0.6199], ["O", 0.3211, 0.1604, 0.5941], ["Ca", 0.0374, 0.1954, 0.6706], ["Ca", 0.4638, 0.5294, 0.6997], ["O", 0.6492, 0.3387, 0.9612], ["Ca", 0.2518, 0.1966, 0.8843], ["Al", 0.5345, 0.3722, 0.9416], ["Al", 0.1707, 0.6734, 0.9503], ["Al", 0.749, 0.58, 0.6751], ["O", 0.1649, 0.3323, 0.97], ["O", 0.4905, 0.4788, 0.9604], ["O", 0.237, 0.9991, 0.8026], ["Al", 0.3625, 0.4142, 0.8442], ["Ca", 0.7813, 0.5788, 0.7394], ["N", 0.6655, 0.4599, 0.7764], ["Ca", 0.6697, 0.9922, 0.6244], ["Ca", 0.8638, 0.8427, 0.6211], ["O", 0.1573, 0.822, 0.9625], ["O", 0.5725, 0.4784, 0.6635], ["O", 0.8631, 0.6762, 0.5941], ["Ca", 0.68, 0.1744, 0.9423], ["O", 0.0387, 0.0068, 0.9674], ["O", 0.8865, 0.0402, 0.6398], ["N", 0.0217, 0.5052, 0.96], ["Ca", 0.482, 0.4853, 0.788], ["Al", 0.493, 0.8149, 0.95], ["O", 0.505, 0.7626, 0.9174], ["N", 0.7678, 0.2898, 0.9041], ["Ca", 0.7941, 0.1177, 0.8163], ["Al", 0.4591, 0.9026, 0.7113], ["Ca", 0.8157, 0.3232, 0.6212], ["O", 0.886, 0.0133, 0.7071], ["O", 0.6888, 0.8339, 0.5957], ["Al", 0.9772, 0.1679, 0.6129], ["O", 0.8364, 0.1636, 0.5948], ["N", 0.6426, 0.0441, 0.7118], ["Al", 0.0295, 0.8626, 0.9494], ["O", 0.1458, 0.3269, 0.5953], ["O", 0.6411, 0.4792, 0.9154], ["Ca", 0.3187, 0.6856, 0.6674], ["O", 0.8635, 0.7125, 0.9583], ["Ca", 0.5795, 0.2899, 0.8884], ["N", 0.2082, 0.6968, 0.8135], ["O", 0.205, 0.1614, 0.6444], ["Ca", 0.1486, 0.7731, 0.7213], ["O", 0.104, 0.3295, 0.9221], ["O", 0.481, 0.3574, 0.8564], ["O", 0.0004, 0.4897, 0.5953], ["Ca", 0.3609, 0.6603, 0.7519], ["Ca", 0.2815, 0.5501, 0.9068], ["Ca", 0.1239, 0.453, 0.8318], ["Al", 0.1533, 0.4394, 0.7041], ["Ca", 0.4999, 0.7687, 0.8186], ["O", 0.484, 0.569, 0.8275], ["Ca", 0.8572, 0.0068, 0.9484], ["Ca", 0.7987, 0.7958, 0.7872], ["O", 0.3681, 0.8658, 0.7424], ["Ca", 0.0178, 0.3872, 0.762], ["Ca", 0.4779, 0.1253, 0.6149], ["Ca", 0.3521, 0.3922, 0.6402], ["Ca", 0.2705, 0.9301, 0.9083], ["Al", 0.117, 0.451, 0.6129], ["O", 0.7795, 0.7783, 0.8919], ["O", 0.8519, 0.6416, 0.6466], ["O", 0.0231, 0.0426, 0.5959], ["O", 0.9001, 0.816, 0.7476], ["Al", 0.1755, 0.0696, 0.6141], ["O", 0.84, 0.1598, 0.755], ["O", 0.5632, 0.7308, 0.775], ["O", 0.8876, 0.3609, 0.799], ["Al", 0.0379, 0.3511, 0.9527], ["O", 0.0593, 0.8871, 0.6998], ["Ca", 0.6746, 0.8707, 0.6838]]}, "structure_after_r2scan": {"lattice_angstrom": [[9.567, 5.524, 0.0], [-9.567, 5.524, 0.0], [0.0, 0.0, 50.212]], "sites_fractional": [["Ga", 0.9999, 0.501, 0.5583], ["Ga", 0.1691, 0.8389, 0.5649], ["Ga", 0.0024, 0.0019, 0.5586], ["Ga", 0.1636, 0.3303, 0.5589], ["Ga", 0.3306, 0.6655, 0.5498], ["Ga", 0.3335, 0.1674, 0.5586], ["Ga", 0.4986, 0.5016, 0.562], ["Ga", 0.6751, 0.8338, 0.5593], ["Ga", 0.497, 0.9923, 0.5597], ["Ga", 0.6628, 0.3327, 0.5595], ["Ga", 0.8379, 0.6698, 0.5588], ["Ga", 0.8319, 0.1646, 0.5588], ["N", 0.164, 0.6659, 0.5453], ["N", 0.3369, 0.0024, 0.5464], ["N", 0.1672, 0.1683, 0.546], ["N", 0.3317, 0.4968, 0.5465], ["N", 0.5038, 0.8302, 0.5456], ["N", 0.4985, 0.3371, 0.5468], ["N", 0.6651, 0.6631, 0.5466], ["N", 0.836, 0.0017, 0.546], ["N", 0.6647, 0.1645, 0.547], ["N", 0.8324, 0.4981, 0.5464], ["N", 0.0005, 0.8374, 0.5458], ["N", 0.9988, 0.3327, 0.5462], ["Ga", 0.1633, 0.6674, 0.5065], ["Ga", 0.333, 0.9995, 0.5079], ["Ga", 0.1666, 0.166, 0.5071], ["Ga", 0.3336, 0.4966, 0.5067], ["Ga", 0.5035, 0.8361, 0.5063], ["Ga", 0.4999, 0.3339, 0.5078], ["Ga", 0.6666, 0.6658, 0.5078], ["Ga", 0.8345, 0.0004, 0.5072], ["Ga", 0.6663, 0.1668, 0.5078], ["Ga", 0.8327, 0.4998, 0.5074], ["Ga", 0.0003, 0.8341, 0.5076], ["Ga", 0.9997, 0.3334, 0.5073], ["N", 0.0, 0.5, 0.4943], ["N", 0.1667, 0.8333, 0.4943], ["N", 0.0, 0.0, 0.4943], ["N", 0.1667, 0.3333, 0.4943], ["N", 0.3333, 0.6667, 0.4943], ["N", 0.3333, 0.1667, 0.4943], ["N", 0.5, 0.5, 0.4943], ["N", 0.6667, 0.8333, 0.4943], ["N", 0.5, 0.0, 0.4943], ["N", 0.6667, 0.3333, 0.4943], ["N", 0.8333, 0.6667, 0.4943], ["N", 0.8333, 0.1667, 0.4943], ["Ga", 0.0, 0.5, 0.4553], ["Ga", 0.1667, 0.8333, 0.4553], ["Ga", 0.0, 0.0, 0.4553], ["Ga", 0.1667, 0.3333, 0.4553], ["Ga", 0.3333, 0.6667, 0.4553], ["Ga", 0.3333, 0.1667, 0.4553], ["Ga", 0.5, 0.5, 0.4553], ["Ga", 0.6667, 0.8333, 0.4553], ["Ga", 0.5, 0.0, 0.4553], ["Ga", 0.6667, 0.3333, 0.4553], ["Ga", 0.8333, 0.6667, 0.4553], ["Ga", 0.8333, 0.1667, 0.4553], ["N", 0.1667, 0.6667, 0.4426], ["N", 0.3333, 1.0, 0.4426], ["N", 0.1667, 0.1667, 0.4426], ["N", 0.3333, 0.5, 0.4426], ["N", 0.5, 0.8333, 0.4426], ["N", 0.5, 0.3333, 0.4426], ["N", 0.6667, 0.6667, 0.4426], ["N", 0.8333, 1.0, 0.4426], ["N", 0.6667, 0.1667, 0.4426], ["N", 0.8333, 0.5, 0.4426], ["N", 0.0, 0.8333, 0.4426], ["N", 1.0, 0.3333, 0.4426], ["Ga", 0.1667, 0.6667, 0.4036], ["Ga", 0.3333, 1.0, 0.4036], ["Ga", 0.1667, 0.1667, 0.4036], ["Ga", 0.3333, 0.5, 0.4036], ["Ga", 0.5, 0.8333, 0.4036], ["Ga", 0.5, 0.3333, 0.4036], ["Ga", 0.6667, 0.6667, 0.4036], ["Ga", 0.8333, 1.0, 0.4036], ["Ga", 0.6667, 0.1667, 0.4036], ["Ga", 0.8333, 0.5, 0.4036], ["Ga", 0.0, 0.8333, 0.4036], ["Ga", 1.0, 0.3333, 0.4036], ["N", 0.0, 0.5, 0.3909], ["N", 0.1667, 0.8333, 0.3909], ["N", 0.0, 0.0, 0.3909], ["N", 0.1667, 0.3333, 0.3909], ["N", 0.3333, 0.6667, 0.3909], ["N", 0.3333, 0.1667, 0.3909], ["N", 0.5, 0.5, 0.3909], ["N", 0.6667, 0.8333, 0.3909], ["N", 0.5, 0.0, 0.3909], ["N", 0.6667, 0.3333, 0.3909], ["N", 0.8333, 0.6667, 0.3909], ["N", 0.8333, 0.1667, 0.3909], ["Ga", 0.0, 0.5, 0.3519], ["Ga", 0.1667, 0.8333, 0.3519], ["Ga", 0.0, 0.0, 0.3519], ["Ga", 0.1667, 0.3333, 0.3519], ["Ga", 0.3333, 0.6667, 0.3519], ["Ga", 0.3333, 0.1667, 0.3519], ["Ga", 0.5, 0.5, 0.3519], ["Ga", 0.6667, 0.8333, 0.3519], ["Ga", 0.5, 0.0, 0.3519], ["Ga", 0.6667, 0.3333, 0.3519], ["Ga", 0.8333, 0.6667, 0.3519], ["Ga", 0.8333, 0.1667, 0.3519], ["N", 0.1667, 0.6667, 0.3391], ["N", 0.3333, 1.0, 0.3391], ["N", 0.1667, 0.1667, 0.3391], ["N", 0.3333, 0.5, 0.3391], ["N", 0.5, 0.8333, 0.3391], ["N", 0.5, 0.3333, 0.3391], ["N", 0.6667, 0.6667, 0.3391], ["N", 0.8333, 1.0, 0.3391], ["N", 0.6667, 0.1667, 0.3391], ["N", 0.8333, 0.5, 0.3391], ["N", 0.0, 0.8333, 0.3391], ["N", 1.0, 0.3333, 0.3391], ["H", 0.3333, 1.0, 0.3188], ["H", 0.1667, 0.1667, 0.3188], ["H", 0.3333, 0.5, 0.3188], ["H", 0.5, 0.8333, 0.3188], ["H", 0.6667, 0.6667, 0.3188], ["H", 0.6667, 0.1667, 0.3188], ["H", 0.8333, 0.5, 0.3188], ["H", 0.0, 0.8333, 0.3188], ["H", 1.0, 0.3333, 0.3188], ["Ga", 0.9997, 0.4998, 0.9981], ["Ga", 0.1688, 0.8355, 0.0011], ["Ga", 0.0082, 0.0031, 0.0033], ["Ga", 0.168, 0.3317, 0.0036], ["Ga", 0.3297, 0.6636, 0.0019], ["Ga", 0.3385, 0.1686, 0.9946], ["Ga", 0.4962, 0.4935, 0.9982], ["Ga", 0.6638, 0.8294, 0.0012], ["Ga", 0.4964, 0.995, 0.9984], ["Ga", 0.6627, 0.3363, 0.9993], ["Ga", 0.8357, 0.6698, 0.9971], ["Ga", 0.8401, 0.1739, 0.0006], ["N", 0.1644, 0.6661, 0.013], ["N", 0.336, 0.9993, 0.0122], ["N", 0.1709, 0.1672, 0.0146], ["N", 0.337, 0.5021, 0.0131], ["N", 0.4989, 0.8319, 0.013], ["N", 0.5004, 0.3341, 0.0132], ["N", 0.6672, 0.6636, 0.0112], ["N", 0.8334, 0.0006, 0.0117], ["N", 0.6661, 0.1662, 0.0105], ["N", 0.8336, 0.5025, 0.0109], ["N", 0.9993, 0.83, 0.0131], ["N", 0.0003, 0.3373, 0.0141], ["Ga", 0.1657, 0.6663, 0.0517], ["Ga", 0.334, 0.0011, 0.051], ["Ga", 0.1687, 0.1669, 0.0523], ["Ga", 0.335, 0.5006, 0.0519], ["Ga", 0.4996, 0.8339, 0.0519], ["Ga", 0.4993, 0.333, 0.0512], ["Ga", 0.6668, 0.6648, 0.0509], ["Ga", 0.8335, 0.0005, 0.0516], ["Ga", 0.6658, 0.1667, 0.0508], ["Ga", 0.8334, 0.5007, 0.0506], ["Ga", 0.9994, 0.8316, 0.0519], ["Ga", 0.0001, 0.3345, 0.0522], ["N", 0.0, 0.5, 0.0645], ["N", 0.1667, 0.8333, 0.0645], ["N", 0.0, 0.0, 0.0645], ["N", 0.1667, 0.3333, 0.0645], ["N", 0.3333, 0.6667, 0.0645], ["N", 0.3333, 0.1667, 0.0645], ["N", 0.5, 0.5, 0.0645], ["N", 0.6667, 0.8333, 0.0645], ["N", 0.5, 0.0, 0.0645], ["N", 0.6667, 0.3333, 0.0645], ["N", 0.8333, 0.6667, 0.0645], ["N", 0.8333, 0.1667, 0.0645], ["Ga", 0.0, 0.5, 0.1034], ["Ga", 0.1667, 0.8333, 0.1034], ["Ga", 0.0, 0.0, 0.1034], ["Ga", 0.1667, 0.3333, 0.1034], ["Ga", 0.3333, 0.6667, 0.1034], ["Ga", 0.3333, 0.1667, 0.1034], ["Ga", 0.5, 0.5, 0.1034], ["Ga", 0.6667, 0.8333, 0.1034], ["Ga", 0.5, 0.0, 0.1034], ["Ga", 0.6667, 0.3333, 0.1034], ["Ga", 0.8333, 0.6667, 0.1034], ["Ga", 0.8333, 0.1667, 0.1034], ["N", 0.1667, 0.6667, 0.1162], ["N", 0.3333, 1.0, 0.1162], ["N", 0.1667, 0.1667, 0.1162], ["N", 0.3333, 0.5, 0.1162], ["N", 0.5, 0.8333, 0.1162], ["N", 0.5, 0.3333, 0.1162], ["N", 0.6667, 0.6667, 0.1162], ["N", 0.8333, 1.0, 0.1162], ["N", 0.6667, 0.1667, 0.1162], ["N", 0.8333, 0.5, 0.1162], ["N", 0.0, 0.8333, 0.1162], ["N", 1.0, 0.3333, 0.1162], ["Ga", 0.1667, 0.6667, 0.1552], ["Ga", 0.3333, 1.0, 0.1552], ["Ga", 0.1667, 0.1667, 0.1552], ["Ga", 0.3333, 0.5, 0.1552], ["Ga", 0.5, 0.8333, 0.1552], ["Ga", 0.5, 0.3333, 0.1552], ["Ga", 0.6667, 0.6667, 0.1552], ["Ga", 0.8333, 1.0, 0.1552], ["Ga", 0.6667, 0.1667, 0.1552], ["Ga", 0.8333, 0.5, 0.1552], ["Ga", 0.0, 0.8333, 0.1552], ["Ga", 1.0, 0.3333, 0.1552], ["N", 0.0, 0.5, 0.1679], ["N", 0.1667, 0.8333, 0.1679], ["N", 0.0, 0.0, 0.1679], ["N", 0.1667, 0.3333, 0.1679], ["N", 0.3333, 0.6667, 0.1679], ["N", 0.3333, 0.1667, 0.1679], ["N", 0.5, 0.5, 0.1679], ["N", 0.6667, 0.8333, 0.1679], ["N", 0.5, 0.0, 0.1679], ["N", 0.6667, 0.3333, 0.1679], ["N", 0.8333, 0.6667, 0.1679], ["N", 0.8333, 0.1667, 0.1679], ["Ga", 0.0, 0.5, 0.2069], ["Ga", 0.1667, 0.8333, 0.2069], ["Ga", 0.0, 0.0, 0.2069], ["Ga", 0.1667, 0.3333, 0.2069], ["Ga", 0.3333, 0.6667, 0.2069], ["Ga", 0.3333, 0.1667, 0.2069], ["Ga", 0.5, 0.5, 0.2069], ["Ga", 0.6667, 0.8333, 0.2069], ["Ga", 0.5, 0.0, 0.2069], ["Ga", 0.6667, 0.3333, 0.2069], ["Ga", 0.8333, 0.6667, 0.2069], ["Ga", 0.8333, 0.1667, 0.2069], ["N", 0.1667, 0.6667, 0.2196], ["N", 0.3333, 1.0, 0.2196], ["N", 0.1667, 0.1667, 0.2196], ["N", 0.3333, 0.5, 0.2196], ["N", 0.5, 0.8333, 0.2196], ["N", 0.5, 0.3333, 0.2196], ["N", 0.6667, 0.6667, 0.2196], ["N", 0.8333, 1.0, 0.2196], ["N", 0.6667, 0.1667, 0.2196], ["N", 0.8333, 0.5, 0.2196], ["N", 0.0, 0.8333, 0.2196], ["N", 1.0, 0.3333, 0.2196], ["H", 0.3333, 1.0, 0.24], ["H", 0.1667, 0.1667, 0.24], ["H", 0.3333, 0.5, 0.24], ["H", 0.5, 0.8333, 0.24], ["H", 0.6667, 0.6667, 0.24], ["H", 0.6667, 0.1667, 0.24], ["H", 0.8333, 0.5, 0.24], ["H", 0.0, 0.8333, 0.24], ["H", 1.0, 0.3333, 0.24], ["Al", 0.9289, 0.9207, 0.8932], ["O", 0.495, 0.9598, 0.5957], ["Ca", 0.3727, 0.1598, 0.8273], ["Ca", 0.108, 0.8532, 0.839], ["Al", 0.9106, 0.8766, 0.7179], ["O", 0.3244, 0.6832, 0.9643], ["O", 0.8547, 0.0246, 0.9042], ["O", 0.6474, 0.3279, 0.5963], ["N", 0.2277, 0.2647, 0.8203], ["O", 0.7702, 0.721, 0.6999], ["O", 0.0088, 0.3173, 0.6364], ["Ca", 0.3387, 0.8956, 0.7886], ["O", 0.0045, 0.9969, 0.8592], ["Al", 0.9678, 0.4799, 0.7145], ["N", 0.2864, 0.5151, 0.8587], ["O", 0.2538, 0.5873, 0.6283], ["O", 0.9532, 0.5271, 0.7477], ["Ca", 0.692, 0.2751, 0.774], ["Ca", 0.6509, 0.6618, 0.9326], ["Ca", 0.9224, 0.2422, 0.89], ["O", 0.2973, 0.0203, 0.8656], ["Ca", 0.886, 0.566, 0.7996], ["O", 0.1529, 0.5922, 0.7086], ["N", 0.0679, 0.9398, 0.9157], ["Ca", 0.1998, 0.1828, 0.945], ["N", 0.2019, 0.6366, 0.7943], ["Al", 0.8526, 0.8877, 0.8347], ["O", 0.8678, 0.1974, 0.9627], ["O", 0.2346, 0.4327, 0.744], ["Ca", 0.6668, 0.615, 0.8554], ["N", 0.9201, 0.0208, 0.8078], ["O", 0.483, 0.5171, 0.599], ["O", 0.1834, 0.9317, 0.631], ["O", 0.3348, 0.9005, 0.69], ["O", 0.6447, 0.8229, 0.9638], ["O", 0.4814, 0.7587, 0.7084], ["N", 0.2729, 0.4313, 0.6822], ["Ca", 0.461, 0.7163, 0.6083], ["O", 0.191, 0.701, 0.9164], ["Al", 0.0476, 0.1486, 0.8314], ["Ca", 0.6466, 0.8809, 0.885], ["N", 0.8654, 0.7279, 0.8264], ["Ca", 0.6227, 0.9584, 0.7625], ["Ca", 0.064, 0.0156, 0.7785], ["Ca", 0.2145, 0.0014, 0.6723], ["O", 0.8377, 0.5001, 0.6969], ["N", 0.9688, 0.3155, 0.7096], ["O", 0.3919, 0.2166, 0.9217], ["O", 0.6447, 0.1748, 0.6453], ["Ca", 0.681, 0.2527, 0.6849], ["O", 0.5644, 0.0647, 0.795], ["Ca", 0.8371, 0.4895, 0.9299], ["Ca", 0.6648, 0.5149, 0.6187], ["Al", 0.8337, 0.1433, 0.7229], ["O", 0.5447, 0.787, 0.6497], ["O", 0.9628, 0.2301, 0.8465], ["N", 0.6717, 0.8468, 0.8413], ["O", 0.499, 0.9674, 0.9605], ["Ca", 0.0499, 0.7107, 0.6165], ["O", 0.3228, 0.1699, 0.5955], ["Ca", 0.0353, 0.2057, 0.6725], ["Ca", 0.4956, 0.5516, 0.6963], ["O", 0.6506, 0.3398, 0.9618], ["Ca", 0.2364, 0.1667, 0.8825], ["Al", 0.5202, 0.3577, 0.9432], ["Al", 0.1664, 0.67, 0.9505], ["Al", 0.7809, 0.5985, 0.6765], ["O", 0.1564, 0.3233, 0.9679], ["O", 0.4932, 0.4806, 0.9612], ["O", 0.2146, 0.9836, 0.8015], ["Al", 0.354, 0.4152, 0.8418], ["Ca", 0.7896, 0.588, 0.7385], ["N", 0.6539, 0.4741, 0.7732], ["Ca", 0.6684, 0.9957, 0.6247], ["Ca", 0.8482, 0.8405, 0.6215], ["O", 0.1498, 0.8163, 0.9627], ["O", 0.6051, 0.4782, 0.6671], ["O", 0.8477, 0.6726, 0.595], ["Ca", 0.6676, 0.1679, 0.9435], ["O", 0.0211, 0.9933, 0.9666], ["O", 0.8777, 0.039, 0.6425], ["N", 0.0181, 0.5019, 0.9602], ["Ca", 0.4297, 0.4429, 0.7817], ["Al", 0.4876, 0.8083, 0.9505], ["O", 0.4982, 0.7574, 0.918], ["N", 0.7505, 0.2781, 0.9049], ["Ca", 0.7717, 0.1121, 0.8195], ["Al", 0.4695, 0.9188, 0.7117], ["Ca", 0.816, 0.3233, 0.619], ["O", 0.885, 0.0193, 0.7113], ["O", 0.6848, 0.8393, 0.5956], ["Al", 0.9814, 0.1646, 0.6154], ["O", 0.8428, 0.163, 0.5958], ["N", 0.649, 0.0647, 0.7111], ["Al", 0.0205, 0.8533, 0.9489], ["O", 0.1456, 0.3249, 0.5964], ["O", 0.6287, 0.4671, 0.9168], ["Ca", 0.3219, 0.6833, 0.6705], ["O", 0.8571, 0.7022, 0.9585], ["Ca", 0.5652, 0.2884, 0.889], ["N", 0.1697, 0.6883, 0.8134], ["O", 0.1805, 0.168, 0.6432], ["Ca", 0.1691, 0.7965, 0.723], ["O", 0.0979, 0.3438, 0.9187], ["O", 0.44, 0.3364, 0.8595], ["O", 0.0091, 0.4998, 0.5962], ["Ca", 0.3485, 0.663, 0.7495], ["Ca", 0.2777, 0.5613, 0.9028], ["Ca", 0.0924, 0.4496, 0.8324], ["Al", 0.1722, 0.4302, 0.7107], ["Ca", 0.4542, 0.7079, 0.8251], ["O", 0.4978, 0.5356, 0.821], ["Ca", 0.8464, 0.0005, 0.9476], ["Ca", 0.7213, 0.7296, 0.7898], ["O", 0.3841, 0.8852, 0.744], ["Ca", 0.018, 0.369, 0.7675], ["Ca", 0.4708, 0.12, 0.616], ["Ca", 0.3259, 0.3977, 0.6372], ["Ca", 0.2692, 0.9262, 0.9089], ["Al", 0.1146, 0.449, 0.6134], ["O", 0.7707, 0.7598, 0.8916], ["O", 0.8706, 0.6685, 0.6473], ["O", 0.0193, 0.0349, 0.5975], ["O", 0.8943, 0.8216, 0.7517], ["Al", 0.1759, 0.0682, 0.6149], ["O", 0.8244, 0.1624, 0.7576], ["O", 0.5227, 0.7312, 0.7776], ["O", 0.8786, 0.3606, 0.8023], ["Al", 0.0355, 0.3504, 0.9508], ["O", 0.0717, 0.9101, 0.7058], ["Ca", 0.6888, 0.8913, 0.6836]]}, "definitions": "The barrier for holes is the channel's valence edge less the insulator's, and that for electrons is the insulator's conduction edge less the channel's. By our own rule, the glass's valence edge passes over one filled level for every 20 anions, which in oxides usually puts it 0.2 to 0.7 eV under the highest, and with nitrogen can put it further. Its conduction edge passes over up to as many empty levels that are spread over fewer than ten atoms.", "run_times": ["r²SCAN and HSE06 on the channel's crystal (4 atoms): 11 s on 16 vCPUs (Intel Xeon).", "melt, quench and vibrations of the glass with PET-MAD, 6 runs (117 atoms): 1,423 to 1,613 s each on 4 vCPUs (AMD EPYC).", "r²SCAN relaxation of the glass in the DFT code, 6 runs (117 atoms): 205 to 832 s each on 16 vCPUs (AMD EPYC, Intel Xeon).", "levels of the glass in the DFT code, once with HSE06 and twice with dielectric-dependent PBE0, 6 runs (117 atoms): 397 to 1,168 s each on 16 vCPUs (Intel Xeon).", "melt and quench of the insulator on the channel with PET-MAD, 10 runs (299 atoms): 683 to 2,043 s each on 16 vCPUs (AMD EPYC).", "r²SCAN relaxation of the stack in the DFT code, 10 runs (389 atoms): 645 to 1,623 s each on 16 vCPUs (AMD EPYC, Intel Xeon)."]}